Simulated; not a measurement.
{"formula": "RbCeSnSe3", "space_group": "P2_1/m", "property": "magnetic ground state among collinear orders", "method": {"name": "r²SCAN+rVV10", "program": "dft", "known_error": "On compounds of Ce, Yb and the actinides in our tests, it told rightly whether a magnet has a net moment or is an antiferromagnet in 29 of 41, and gave moments to 30 of 43 that have no magnetic order. Its competing phases and elements may have used any of our builds. Put on one zero, their energies agreed within 0.13 meV per atom in nine of ten, but about one magnetic run in fifty ended in another state."}, "notes": ["The moments are spins alone, and a site's is that within a sphere whose radius is about 0.4 of its atom's shortest bond.", "The values with spin–orbit coupling rest on a further run, with no atom moved and the spins started along c. All the others leave it out. A small change in Ce's spin doesn't show that the coupling matters little.", "r²SCAN leaves the 4f electron of trivalent Ce at the Fermi level, which can make an insulator a metal. A partly filled 4f shell has several states in r²SCAN, and a calculation can end in one that is up to 0.1 eV per atom above the lowest.", "Beside the open 4f shell of trivalent Ce, Eu or Yb, the gap in r²SCAN+rVV10 usually opens at the 4f levels, and was 4 to 8 times too narrow in our tests on five oxides.", "The moment on Ce is the spin alone, without the orbital moment, which opposes the spin and is usually larger."], "caution": "Some of these results are doubtful; see the notes after them.", "values": {"magnetic_order": "ferromagnetic", "kind_of_order_is_decided_in_this_method": false, "net_moment_μB_per_formula_unit": 1.0, "magnetisation_T": 0.056, "site_moments_μB": {"Ce": 1.01}, "with_spin_orbit": {"sizes_of_spin_moments_μB": {"Ce": 1.0}, "net_spin_moment_μB_per_formula_unit": 0.99}, "without_it_on_the_same_k_points": {"sizes_of_spin_moments_μB": {"Ce": 1.01}, "net_spin_moment_μB_per_formula_unit": 1.0}, "list_of_orders": [{"order": "spins opposed in all of the Ce–Ce pairs at 4.27 Å, half at 4.29 Å, half at 8.24 Å and half at 8.85 Å", "energy_meV_per_magnetic_atom": -0.2}, {"order": "spins opposed in none of the Ce–Ce pairs at 4.27 Å, all at 4.29 Å, all at 8.24 Å and none at 8.85 Å", "energy_meV_per_magnetic_atom": -0.1}, {"order": "spins opposed in none of the Ce–Ce pairs at 4.27 Å, none at 4.29 Å, all at 8.24 Å and all at 8.85 Å", "energy_meV_per_magnetic_atom": 0.0}, {"order": "spins opposed in none of the Ce–Ce pairs at 4.27 Å, none at 4.29 Å, none at 8.24 Å and all at 8.85 Å", "energy_meV_per_magnetic_atom": 0.0}, {"order": "parallel spins", "energy_meV_per_magnetic_atom": 0}]}, "structure": {"cell": {"a": 8.817, "b": 4.269, "c": 11.447, "beta": 106.5}, "sites": [["Rb", "2e", 0.2346, 0.25, 0.2716], ["Ce", "2e", 0.6471, 0.25, 0.153], ["Sn", "2e", 0.1387, 0.25, 0.5597], ["Se", "2e", 0.1014, 0.25, 0.7804], ["Se", "2e", 0.5936, 0.25, 0.8884], ["Se", "2e", 0.6539, 0.25, 0.4181]], "relaxed_in": "r²SCAN+rVV10", "starting_structure": "a calculated one from the Alexandria database"}, "ground_state": {"method": "r²SCAN+rVV10", "program": "dft", "energy_above_hull_meV_per_atom": 44}, "notes_on_the_results": {"notes": ["By their coarse meshes of k-points, the list's energies can be several meV off.", "The lowest orders that were compared lie within 1 meV per magnetic atom of each other, so in this method the crystal would order only below about 10 K, if at all, unless other pairs of spins couple more strongly.", "The magnetic order is undecided, since the lowest states are too close to rank with confidence. One of them has opposed spins and no net moment, and the values are for another.", "This is the lowest state found from 12 collinear starts. The list's distances and energies, per Ce, are from rougher runs with fewer k-points, on the structure relaxed from parallel spins. With the full k-points, and relaxed only where that promised a gain, the best other state lies 0.4 meV per Ce higher. The list leaves out further states, from 0.0 up."]}}